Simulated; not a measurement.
{"formula": "Cu2Ta4O11", "space_group": "C2/c", "property": "refractive index and optical absorption", "method": {"name": "r²SCAN by independent particles, moved to HSE06's gap, without excitons, local fields, phonons or spin–orbit coupling", "program": "dft", "known_error": "In our tests on 54 crystals with direct gaps over 1.2 eV, it missed the refractive index measured below the gap by 3% on average, while Abbe numbers were about a quarter too high, and absorption near the edge was often only half the measured."}, "notes": ["The onsets share the error of HSE06's gap. In our tests on 25 oxides of early transition metals to which it gave 2 to 4 eV, HSE06 missed the measured gap, mostly an edge of absorption, by 0.4 eV on average, and was usually too wide.", "Coordinates of k are in the reciprocal axes of the conventional cell.", "The remaining notes are on the crystal's structure and ground state.", "r²SCAN binds monovalent Cu in oxides too weakly against divalent Cu and the metal, by about 0.1 eV for each Cu atom in our test against measurement. So it makes Cu₂O unstable against CuO and Cu, though the real one is stable.", "r²SCAN puts Cu's and Ag's filled d levels too high, so such a compound's gap is typically 0.8 to 1.5 eV too narrow, and can close."], "caution": "Some of these results are doubtful; see the notes after them.", "structure": {"cell": {"a": 10.814, "b": 6.196, "c": 12.961, "beta": 106.21}, "sites": [["Cu", "4a", 0, 0, 0], ["Cu", "4b", 0, 0.5, 0], ["Ta", "4c", 0.25, 0.25, 0], ["Ta", "4e", 0, 0.6013, 0.25], ["Ta", "8f", 0.1814, 0.0568, 0.2515], ["O", "4e", 0, -0.0155, 0.25], ["O", "8f", 0.0813, 0.3669, 0.9078], ["O", "8f", 0.1228, 0.3603, 0.2502], ["O", "8f", 0.1571, 0.2638, 0.7225], ["O", "8f", 0.159, 0.0835, 0.09], ["O", "8f", 0.2351, 0.008, 0.9014]], "relaxed_in": "r²SCAN", "starting_structure": "a calculated one from the Materials Project"}, "values": {"refractive_index_at_long_wavelengths": 2.27, "electronic_permittivity": 5.15, "refractive_index_at_589_nm": 2.39, "refractive_index_at_589_nm_by_polarisation": {"along b": 2.33, "along a": 2.33, "perpendicular to the ab plane": 2.49}, "birefringence_at_long_wavelengths": 0.098, "birefringence_at_589_nm": 0.156, "abbe_number": null, "onset_of_direct_absorption_at_1_per_μm_eV": 2.81, "onset_above_band_gap_eV": 0.3, "onset_of_direct_absorption_at_10_per_μm_eV": 3.37, "direct_absorption_at_589_nm_per_μm": 0, "efficiency_of_an_ideal_solar_cell_0.5_μm_thick_by_direct_absorption_percent": 6.0}, "ground_state": {"method": "r²SCAN", "program": "dft", "energy_above_hull_meV_per_atom": 34, "magnetic_order": "none"}, "notes_on_the_results": {"notes": ["Every transition is moved up by 1.10 eV, which makes the least direct gap 2.77 eV, as in HSE06. The band gap in HSE06 is 2.52 eV, and without phonons nothing is absorbed between the two.", "The transition across r²SCAN's least direct gap, at the zone-boundary point k = (1, 0, 0), is weak: its Kane energy 2|p|²/m is 0.11 eV, as a mean over polarisations. The first transition at that point whose mean Kane energy is 1 eV or more lies 2.95 eV higher.", "Some polarisation reaches 1 per μm at 2.78 eV, and at 3.05 eV all of them do, a spread of 0.27 eV. The first polarisation lies at 23° from c and the last along b, 90° apart.", "Up to 10 eV, the mean ε₂, smoothed, has peaks of 2.9 at 3.6 eV, 6.6 at 6.5 eV and 4.9 at 9.4 eV.", "The mean index rises by 0.1201 from 656 to 486 nm, for an Abbe number of 11.6, which doesn't count, since with phonons the crystal would absorb some of that light across its indirect gap.", "Sunlight (AM1.5G) offers 6.0 mA/cm² above the band gap of 2.52 eV, of which a film 500 nm thick on a mirror, with no reflection at its front, absorbs 3.0 by direct transitions. With only the radiative loss of a perfect absorber with that gap, a film's efficiency would be 6.0%."]}, "run_times": {"this_property": ["HSE06 single point with band energies (34 atoms, 50 k-points, bands at 4 k-points): 43 s on 32 vCPUs (AMD EPYC).", "r²SCAN single point with independent-particle optics, 2 runs (34 atoms, 50 k-points): 22 s (1 k-point for the optics, 87 empty bands) and 14 min (134 empty bands) on 16 vCPUs (AMD EPYC).", "Together these used 4.2 vCPU-hours."]}}